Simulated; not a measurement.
{"subject": "Segregation of C as an interstitial to the coincidence interface of B20 CoSi(001) with N-terminated TiN(111)", "series": ["Guests as interstitials at the coincidence interface of B20 CoSi(001) with N-terminated TiN(111), in which the guest changes", "C as an interstitial at the interfaces of CoSi (B20), in which the other material or the faces that meet changes"], "method": "Plane-wave PAW r²SCAN, at a cutoff of 510 eV, with no spin–orbit coupling, zero-point energy or entropy. The periodic cell has 249 sites and one guest for every 1.15 nm² of the interface, 8.8 Å from its images. Its size is fixed, and its second interface, whose atoms are held, is 13.5 Å away across the CoSi. The learned potential PET-MAD proposed forms at the interface from 78 starts, and from more in a second search. r²SCAN relaxed 8 of those forms, mostly the likeliest to be lowest. The perfect crystal, in a cell of 128 sites, was searched likewise. Throughout, the perfect crystal included, the guest is an added atom. It may prefer another sort of site, which isn't compared here. A guest beside a vacancy wasn't tried, and a large one may lie lower there. Nor was it tried on the sites of the TiN or inside that, where it may lie lower. Relaxations ran to 0.015 eV/Å, looser than the program's default, on 3 k-points with a Gaussian smearing of 0.25 eV. Each energy is a single point on 24 k-points, at a smearing of 0.15 eV, with a search for lower electronic states, extrapolated to no smearing. In those the program solves a few k-points and interpolates to the rest, which isn't its default, and the search's trials take a coarser mesh. The other cells' meshes are about as dense. The other methods are such single points on r²SCAN's lowest structures, scaled to their own volume of CoSi: PBEsol (480 eV, lengths × 1.0007) and RPBE (480 eV, lengths × 1.0174). Neighbours are an element's atoms up to 1.25 times as far as its nearest. A segregation energy is a form's energy less that of the guest's lowest form in the perfect crystal, so a negative one means that the interface binds it. Whether the guest would dissolve or precipitate isn't tested.", "known_errors": "In our tests on 6 cases at interfaces, twice the area moved the lowest segregation energy by 0.04 eV on average (8% of the mean size, and at most 0.11 eV), and the change in the work of separation by 0.07 eV on average (8% of the mean size, and at most 0.18 eV). Harder searches on other potentials found a form over 0.05 eV lower, in the bulk or at the interface, in none of 20 random cases, and on the faces in 4 of 20. None of those tests had a compound wire or SiO2. An added guest in a conducting compound has many forms. ", "lab_check": "Too few measurements could be compared to pass or fail our segregation energies at interfaces. Against the only one, a loosely measured enthalpy at Al's interface with Al₂O₃, r²SCAN bound the guest too weakly, by 57% of the measured size.", "clean_interface": {"method": "r²SCAN", "surface_cells_of_wire_and_partner": [6, 15], "angle_between_their_shortest_lattice_vectors_deg": 0.0, "wire_strain_percent": 0, "partner_principal_strains_percent": [1.5, -2.4], "wire_thickness_A": 13.5, "partner_thickness_A": 8.8, "wire_atoms_in_a_full_layer": 24, "wire_atoms_added_at_the_interface": 0, "wires_outer_layers": [{"atoms": 24, "spacing_from_the_partners_first_layer_A": 2.03}], "pairs_across_the_interface": {"Co-N": {"shortest_A": 1.83, "within_2.36_A": {"pairs_per_nm2": 7.8, "mean_A": 1.98}}, "Co-Ti": {"shortest_A": 2.67, "within_3.43_A": {"pairs_per_nm2": 9.5, "mean_A": 3.05}}, "Si-N": {"shortest_A": 1.73, "within_2.18_A": {"pairs_per_nm2": 6.9, "mean_A": 1.8}}, "Si-Ti": {"shortest_A": 2.82, "within_3.25_A": {"pairs_per_nm2": 9.5, "mean_A": 3.06}}}, "work_of_separation_J_m2": 1.67, "work_of_adhesion_against_a_perfect_face_J_m2": 1.67, "work_of_parting_one_layer_within_the_wire_J_m2": 3.31, "doubts": ["Some of these results are doubtful; see the notes after them."], "found_by": "learned potentials' searches over translations and the number of the wire's formula units, with the lowest forms relaxed in r²SCAN. The orientation and termination were chosen, and the interface was kept sharp.", "notes_on_the_results": {"doubts": ["It has an electronic state 0.53 eV a cell below the one in which it was relaxed."]}}, "doubts": ["Some of these results are doubtful; see the notes after them."], "in_the_perfect_crystal": [{"form": "interstitial", "r²SCAN": {"nearest_site_of_the_clean_cell_A": 1.27, "guest_to_neighbours_A": {"Si": [1.73, 1.77], "Co": [1.81, 1.95, 2.01]}, "guest_Voronoi_volume_A3": 7.6, "largest_move_of_the_host_A": 0.48, "guest_Bader_charge_e": -2.06}}, {"form": "interstitial", "r²SCAN": {"nearest_site_of_the_clean_cell_A": 1.78, "guest_to_neighbours_A": {"Co": [1.85, 1.85, 1.85], "Si": [1.91, 1.92, 1.92]}, "guest_Voronoi_volume_A3": 6.7, "largest_move_of_the_host_A": 0.17, "guest_Bader_charge_e": -2.16, "above_the_lowest_eV": 0.07}}], "at_the_interface": [{"form": "interstitial, 0.4 Å from the plane", "such_places_per_nm2": 0.87, "r²SCAN": {"nearest_site_of_the_clean_cell_A": 1.26, "guest_to_neighbours_A": {"N": [1.35], "Co": [1.82, 1.97, 1.97]}, "guest_Voronoi_volume_A3": 7.5, "largest_move_of_the_host_A": 0.62, "guest_Bader_charge_e": -0.29, "segregation_energy_eV": -3.98}}, {"form": "interstitial, 0.5 Å from the plane", "such_places_per_nm2": 0.87, "r²SCAN": {"nearest_site_of_the_clean_cell_A": 0.92, "guest_to_neighbours_A": {"N": [1.4], "Si": [1.84, 1.89]}, "guest_Voronoi_volume_A3": 8.6, "largest_move_of_the_host_A": 1.07, "guest_Bader_charge_e": -1.15, "segregation_energy_eV": -3.95}}, {"form": "interstitial, 0.3 Å from the plane", "such_places_per_nm2": 0.87, "r²SCAN": {"nearest_site_of_the_clean_cell_A": 1.31, "guest_to_neighbours_A": {"N": [1.34], "Co": [1.83, 1.94, 2.22]}, "guest_Voronoi_volume_A3": 7.6, "largest_move_of_the_host_A": 0.41, "guest_Bader_charge_e": -0.37, "segregation_energy_eV": -3.82}}, {"form": "interstitial, 0.2 Å from the plane", "such_places_per_nm2": 0.87, "r²SCAN": {"nearest_site_of_the_clean_cell_A": 1.09, "guest_to_neighbours_A": {"N": [1.32], "Co": [1.8, 1.97]}, "guest_Voronoi_volume_A3": 8.0, "largest_move_of_the_host_A": 0.71, "guest_Bader_charge_e": -0.31, "segregation_energy_eV": -3.58}}, {"form": "interstitial, 0.4 Å from the plane", "such_places_per_nm2": 0.87, "r²SCAN": {"nearest_site_of_the_clean_cell_A": 1.09, "guest_to_neighbours_A": {"N": [1.38], "Si": [1.83, 1.87]}, "guest_Voronoi_volume_A3": 8.2, "largest_move_of_the_host_A": 0.81, "guest_Bader_charge_e": -1.19, "segregation_energy_eV": -3.3}}, {"form": "interstitial, 0.4 Å from the plane", "such_places_per_nm2": 0.87, "r²SCAN": {"nearest_site_of_the_clean_cell_A": 1.01, "guest_to_neighbours_A": {"N": [1.37], "Si": [1.86, 1.87]}, "guest_Voronoi_volume_A3": 8.0, "largest_move_of_the_host_A": 0.97, "guest_Bader_charge_e": -1.09, "segregation_energy_eV": -2.94}}], "lowest_form": {"segregation_energy_eV": {"r²SCAN": -3.98, "PBEsol": -3.86, "RPBE": -3.73}, "agreement": "The methods agree on the sign. In r²SCAN, PBEsol and RPBE the interface binds the guest. They span 0.25 eV, or 6% of the largest."}, "cohesion": {"method": "The cell is parted between its two materials by 13 Å of vacuum, with a dipole correction, and relaxed. The change in the work of separation is the guest's energy on the faces less that in its lowest form at the interface (Rice and Wang's measure), so a positive one strengthens it and a negative one embrittles it. This is ideal brittle parting, with no plasticity, and it matters only as far as the guest gathers there. r²SCAN relaxed 10 of the potential's forms on the faces. The two materials stay joined at the cell's second interface.", "lab_check": "This sort missed its lab check, of the sign of a guest's effect on adhesion. With the guest in the lowest form that counted on either face, r²SCAN (in some cases r²SCAN+rVV10) had the right sign in 12 of 13 cases where it lowers a measured adhesion, and in 6 of 11 where it raises one (3 of 11 before we found values on oxides' faces unsound, and stopped counting them). With the guest kept on the wire's face those were 9 of 13 and 9 of 11. Most of the measurements are loose, and a bare face can be far more reactive than a real one.", "doubts": ["Some of these results are doubtful; see the notes after them."], "with_the_guest_on_the_face_of_the_wire": {"form": "added, in the outermost plane of the face of CoSi", "r²SCAN": {"guest_to_neighbours_A": {"Si": [1.77, 1.8], "Co": [1.96, 2.01, 2.19]}, "largest_move_of_the_host_A": 0.62, "guest_Bader_charge_e": -2.15, "change_in_work_function_eV": -0.11, "segregation_energy_eV": -2.75}, "change_in_work_of_separation_eV_per_guest": {"r²SCAN": 1.23, "PBEsol": 1.19, "RPBE": 1.24}, "at_this_coverage": {"r²SCAN": {"J_m2": 0.17, "percent_of_the_clean_work": 10.2}}, "agreement": "The methods agree on the sign. In r²SCAN, PBEsol and RPBE it raises the work of this parting, which isn't the easiest. They span 0.05 eV, or 4% of the largest."}, "with_the_guest_on_the_face_of_the_other_material": {"form": "added, 0.5 Å beyond the outermost plane of the face of TiN", "r²SCAN": {"guest_to_neighbours_A": {"N": [1.24, 1.24]}, "largest_move_of_the_host_A": 0.44, "guest_Bader_charge_e": 1.57, "change_in_work_function_eV": -0.58, "segregation_energy_eV": -3.84}, "change_in_work_of_separation_eV_per_guest": {"r²SCAN": 0.13, "PBEsol": -0.53, "RPBE": 0.09}, "at_this_coverage": {"r²SCAN": {"J_m2": 0.02, "percent_of_the_clean_work": 1.1}}, "agreement": "The methods disagree on the sign. In PBEsol it lowers the work of separation of the interface. In r²SCAN and RPBE it raises the work of separation of the interface. They span 0.66 eV, or 125% of the largest."}, "notes_on_the_results": {"doubts": ["In r²SCAN and RPBE, on the faces, the cell without the guest is magnetic, which may be an artefact."]}}, "structure": {"about": "The lowest form at the interface, relaxed in r²SCAN, in Å, from the guest outwards. The interface is normal to z.", "cell": [[8.764, 0.0, 0.0], [-4.382, 13.147, 0.0], [0.747, -0.185, 22.295]], "atoms": "C 0.00 0.00 0.00; N 0.36 0.43 1.22; Co 0.98 -0.32 -1.50; Co -0.52 1.72 -0.80; Co -0.61 -1.83 -0.41; Si -2.01 0.00 -0.33; Ti 0.36 -1.34 2.26; N -1.12 -2.21 1.33; N -2.51 0.39 1.28; Ti -1.12 1.40 2.31; Si 1.67 1.94 -1.49; Si 1.63 -2.46 -0.62; N 1.83 -2.27 1.18; Si 3.10 -0.26 -0.58; Si -0.56 -1.61 -2.72; Ti 1.83 1.39 2.27; Co -1.46 0.57 -2.85; N 3.24 0.52 1.03; N -1.12 3.15 1.12; Si -2.76 1.98 -1.51; Ti -2.56 -1.33 2.36; N -1.07 -0.40 3.55; Si 0.79 0.53 -3.65; Si -2.71 -2.28 -1.36; N 1.89 3.26 1.20; N 1.85 -0.40 3.48; Si -0.61 2.71 -2.88; Co -3.70 -0.25 -1.68; Co 2.95 0.64 -2.78; Si -1.34 3.85 -0.53; Ti 3.30 -1.30 2.15; N 0.38 2.26 3.47; Co 1.67 -1.61 -3.65; Co 0.70 3.96 -1.63; Ti 0.39 4.05 2.18; Ti -1.05 -3.90 2.28; Si 2.67 3.84 -0.36; N 0.39 -3.04 3.58; Co 4.03 -2.41 -0.44; Co -1.46 -3.80 -2.46; Ti -4.02 1.38 2.15; Ti 0.39 0.48 4.72; Co -2.72 -1.60 -3.63; N -2.57 2.22 3.50; Si 3.72 -1.70 -2.71; Ti 1.81 -3.92 2.34; N 0.40 -4.76 1.21; Co 1.68 2.79 -3.71; Co 0.61 -4.84 -0.81; Si 0.73 -3.82 -3.31; Co -4.77 1.95 -0.43; Si -3.59 0.57 -3.70; Si -1.41 -0.29 -4.99; Co 2.78 -3.75 -2.35; N -4.08 3.04 1.17; Ti -2.61 3.97 2.23; N 3.30 2.21 3.50; Si -1.74 -5.02 -0.40; Ti -1.08 -2.14 4.75; Co -0.55 1.87 -4.97; N -2.55 -3.06 3.56; N -4.03 -0.42 3.52; Ti -2.54 0.47 4.73; Co -2.74 2.83 -3.69; N 4.80 -2.18 1.24; Co -0.55 -2.53 -4.84; Ti 1.88 -2.11 4.72; N -2.47 -4.80 1.19; Co -3.61 4.06 -1.48; N 3.32 -3.04 3.53; Ti -1.07 3.12 4.70; Ti 3.30 0.49 4.68; Si 2.97 -0.28 -4.98; Si 3.05 -4.96 -0.43; Co -1.49 4.99 -2.70; Co 0.73 -0.33 -5.85; N 3.25 -4.77 1.28; N 0.35 5.79 1.22; Ti 1.82 3.12 4.71; Co -0.48 5.98 -0.52; N 0.39 -1.24 5.94; N -1.11 4.87 3.52; Si 0.77 4.95 -3.63; N -1.08 1.35 5.94; N 1.82 4.89 3.54; Si -4.96 2.77 -2.78; Si 1.59 1.92 -5.81; N 1.85 1.35 5.91; N -2.57 5.72 1.23; Si 1.58 -2.47 -5.74; Ti 4.78 -3.88 2.20; Si 1.52 6.21 -1.43; Si -0.53 -6.04 -2.59; N -2.53 -1.28 5.97; Si -1.42 4.15 -4.95; Co 3.82 -2.52 -4.88; Si -2.86 6.04 -0.51; Si -2.80 1.93 -5.81; N -1.07 -5.65 3.57; Ti 0.38 -4.78 4.79; Ti 0.35 -6.48 2.19; Si -1.40 -4.63 -4.85; Si -2.81 -2.46 -5.74; N 3.31 -1.28 5.93; Co -3.66 -0.33 -5.85; Ti -4.00 3.07 4.76; N 1.83 -5.67 3.58; Co 5.04 -4.75 -1.52; Si -3.59 5.00 -3.52; Ti 4.75 -2.20 4.79; Co 1.63 -5.91 -3.59; Co 0.71 4.08 -5.82; N 0.36 3.97 5.94; Ti -5.45 4.04 2.35; N -3.99 4.87 3.56; Ti -2.54 -4.79 4.80; N -1.09 -3.90 6.00; Co -4.94 1.89 -4.94; N -4.01 1.36 5.92; Co -1.50 0.59 -7.12; Si 5.16 -3.80 -3.51; Si 2.94 -4.61 -4.87; Si -0.61 -1.64 -7.12; Ti -1.04 -0.41 7.28; N 1.88 -3.90 5.97; Co 0.70 -4.67 -5.76; Ti 0.36 5.74 4.76; Ti 1.90 -0.45 7.24; Ti 0.38 2.25 7.20; Ti 3.32 -4.80 4.81; Si 3.71 -6.06 -2.69; N -2.56 3.99 5.96; Si -0.60 2.75 -7.14; Ti 3.32 -6.55 2.24; Co 2.90 0.58 -7.12; Ti 0.39 -2.98 7.15; Ti -2.56 5.75 4.77; Co -5.18 5.95 -0.53; Co -0.57 6.30 -4.86; Co -3.67 4.09 -5.80; Ti -2.52 2.25 7.26; N -5.47 5.74 1.31; Si 0.78 0.54 -8.00; Co -1.48 -3.78 -7.03; Co -5.85 4.94 -2.75; Ti -4.02 -0.38 7.12; N 4.76 -5.65 3.55; Si 3.75 -1.63 -7.15; Ti -2.52 -2.99 7.29; Ti 3.28 2.18 7.28; N 0.46 0.51 8.26; Co 1.63 -1.58 -8.03; Co 2.91 -3.77 -7.06; N -1.04 -2.10 8.23; N -2.58 0.47 8.19; Co -2.77 -1.58 -8.00; N 4.76 -3.92 6.04; Co 1.64 2.78 -8.02; N 1.84 -2.15 8.18; Si -5.79 4.15 -4.96; Si 1.59 6.33 -5.73; Ti 3.33 -3.13 7.41; Ti -1.05 4.79 7.25; Co -1.49 5.01 -7.06; Ti 1.86 4.82 7.12; Si -3.64 0.53 -8.00; Si 0.76 -3.81 -7.91; N 0.37 -6.50 6.02; N -1.10 3.07 8.26; Co -2.77 2.78 -7.99; N 1.83 3.11 8.16; N 3.35 0.47 8.27; Si -2.80 6.34 -5.71; Co 5.09 -4.67 -5.75; N -5.44 4.00 5.94; Si -4.99 2.74 -7.15; Co 6.07 -5.96 -3.60; Ti -5.44 5.78 4.77; Si -0.61 -6.01 -7.07; Ti 6.21 -6.55 2.29; Ti -1.04 -5.62 7.37; Co -4.93 6.30 -4.84; Si 0.78 4.94 -7.92; Si -1.43 -0.29 -9.30; Ti 1.85 -5.68 7.28; Co -0.53 1.88 -9.25; N 3.30 -6.56 6.02; N 0.45 -4.61 8.33; Co -0.55 -2.50 -9.23; Ti -4.08 4.92 7.27; N -4.03 3.14 8.24; N 4.79 -2.03 8.34; Si 2.91 -0.26 -9.51; Si 1.18 0.60 9.88; N 0.44 5.57 8.29; Si 3.76 -5.99 -7.07; Si -3.62 4.94 -7.92; Co 1.62 -5.94 -7.94; Si 5.13 -3.82 -7.92; Si -1.42 4.12 -9.23; Co -1.93 -1.87 9.86; N 3.30 -4.85 8.40; Co 0.71 -0.25 -10.28; Si -2.81 0.67 9.90; Co 3.81 -2.50 -9.26; Co 2.12 -1.88 9.97; Ti 4.74 -5.72 7.29; Si -1.42 -4.66 -9.21; Co -5.86 5.00 -7.07; N -2.55 5.75 8.43; Si 1.65 1.95 -10.25; Co -1.94 2.85 10.00; Si 1.59 -2.46 -10.17; Co 2.12 2.88 9.99; Co -4.96 1.84 -9.26; Si -2.88 1.98 -10.15; Si 1.15 -4.03 9.90; Si 2.93 -4.60 -9.31; N 6.23 -6.51 5.99; Si -2.87 -2.41 -10.15; Co 3.51 0.52 10.26; Co 0.71 4.12 -10.11; Si 0.06 -1.87 10.84; Co -0.82 0.45 11.01; Si 1.21 5.00 9.85; Co -0.55 6.29 -9.19; Co -3.83 -0.36 -10.48; Si 0.07 2.60 10.88; Co 0.72 -4.67 -10.15; Si 4.43 -1.83 10.12; Si -4.32 2.81 9.98; N 6.19 -4.81 8.46; Si -2.83 4.95 10.03; Co -3.70 4.08 -10.15; N -5.52 5.82 8.32; Co 6.00 -5.96 -7.94; Si -5.80 4.08 -9.33; Co -0.79 -4.00 11.08; Co 2.40 -6.03 9.86; Co -1.87 -6.22 9.87; Si 1.58 6.31 -10.11; Co 3.66 -3.97 10.76; Co -0.77 4.87 11.07; Co -4.94 6.26 -9.21; Si -2.83 6.37 -10.06; Co 5.08 -4.73 -10.15; Si 5.93 -4.01 10.03; Si 0.15 -6.21 10.87; Co -5.07 4.83 10.92; Si 4.48 -6.20 10.89"}, "notes_on_the_results": {"doubts": ["r²SCAN gives CoSi moments here that are probably that functional's error, and which have moved its values at such interfaces by up to about 30%. So the other methods are the better guide.", "In r²SCAN, at the interface, the final single point has forces of up to 0.45 eV/Å, so the form may lie somewhat lower.", "In r²SCAN and RPBE, at the interface, the cell without the guest is magnetic, which may be an artefact."]}, "run_times": ["relaxations with the learned potential PET-MAD, which propose the guest's sites, 4 runs (128 to 249 atoms): 188 to 852 s each on 16 vCPUs (AMD EPYC, Intel Xeon).", "r²SCAN relaxation, 4 runs (128 to 129 atoms): 131 to 283 s each on 8 vCPUs (AMD EPYC, Intel Xeon).", "r²SCAN single point, with a search for lower electronic states, in the DFT code, 9 runs (128 to 250 atoms): 32 to 436 s each on one H200.", "r²SCAN single point, with a search for lower electronic states, in the DFT code, 2 runs (129 atoms): 506 to 515 s each on 16 vCPUs (AMD EPYC, Intel Xeon).", "PBEsol stresses of the perfect crystal, for its lattice, in the DFT code (8 atoms): 11 s on 16 vCPUs (AMD EPYC).", "PBEsol single point, with a search for lower electronic states, in the DFT code (129 atoms): 155 s on 16 vCPUs (AMD EPYC).", "PBEsol single point, with a search for lower electronic states, in the DFT code, 3 runs (128 to 249 atoms): 21 to 63 s each on one H200.", "RPBE stresses of the perfect crystal, for its lattice, in the DFT code (8 atoms): 11 s on 16 vCPUs (AMD EPYC).", "RPBE single point, with a search for lower electronic states, in the DFT code (129 atoms): 164 s on 16 vCPUs (AMD EPYC).", "RPBE single point, with a search for lower electronic states, in the DFT code, 6 runs (128 to 250 atoms): 24 to 195 s each on one H100.", "r²SCAN relaxation, 3 runs (249 to 250 atoms): 18 to 54 s each on one H200.", "r²SCAN relaxation, 12 runs (249 to 250 atoms): 333 to 717 s each on 16 vCPUs (AMD EPYC).", "r²SCAN relaxation, 16 runs (249 to 250 atoms): 20 to 68 s each on one H100.", "r²SCAN single point, with a search for lower electronic states, in the DFT code, 4 runs (250 atoms): 96 to 215 s each on one H100.", "PBEsol single point, with a search for lower electronic states, in the DFT code, 4 runs (250 atoms): 34 to 120 s each on one H100.", "r²SCAN relaxation, in which at least one calculation stopped for want of memory: 597 s on 16 vCPUs (AMD EPYC).", "RPBE single point, with a search for lower electronic states, in the DFT code (249 atoms): 125 s on one H200."]}